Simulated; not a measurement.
{"formula": "Y4Ti3GeO14", "space_group": "R-3m", "property": "point defect", "of": {"defect": "Ti on Y's site", "site": ["Y", "3a", 0, 0, 0]}, "method": {"name": "r²SCAN supercell at one k-point, searched from several starting structures in PBEsol, corrected for its size, and set against HSE06's band edges", "program": "VASP 6.6.1, with our DFT code for the band edges and the permittivity, and pydefect 0.10.1 for the correction"}, "notes": ["Charges from +1 to −1 were calculated, in a supercell of 88 atoms whose images lie 10.1 Å apart. There, at one mean-value k-point, away from Γ, VASP relaxed eleven defect structures with PBEsol, and then, with r²SCAN, the best at each charge that the defect held. A relaxation stops, often at its first step in the second functional, once it is predicted to gain under 4 meV more in the first or 8 meV in the second, and that gain is counted. One that runs out of steps may have up to 50 meV left. The size correction (after Kumagai and Oba) uses a static permittivity of 42 to 103 by axis. Of two sites it is on the one that is lowest at a charge of +1, by 0.04 eV in PBEsol. Its other charges were started only there, and on another site its levels may differ.", "Only the nearest neighbours are listed, so longer bonds may be left out.", "The remaining notes are on the crystal's structure and ground state.", "In a wide-gap oxide of Ti, V, Nb, Ta, Mo or W, the gap in r²SCAN is typically 0 to 15% below the measured edge of absorption, by our tests."], "caution": "Some of these results are doubtful; see the notes after them.", "values": {"stable_charges": null, "transition_levels": null, "formation_energy_with_fermi_level_at_valence_band_top_eV": null, "formation_energy_with_fermi_level_in_mid_gap_eV": null}, "structure": {"cell": {"a": 7.116, "c": 17.373}, "sites": [["Y", "3a", 0, 0, 0], ["Y", "9d", 0.5, 0, 0.5], ["Ti", "9e", 0.5, 0, 0], ["Ge", "3b", 0, 0, 0.5], ["O", "6c", 0, 0, 0.1255], ["O", "18h", 0.132, 0.868, 0.4435], ["O", "18h", 0.1362, 0.8638, 0.6949]], "relaxed_in": "r²SCAN", "starting_structure": "a guess, made by putting other elements into another crystal's structure, and relaxing or resizing it with learned potentials"}, "ground_state": {"method": "r²SCAN", "program": "our DFT code", "energy_above_hull_meV_per_atom": 6, "magnetic_order": "none"}, "notes_on_the_results": {"notes": ["The band edges are HSE06's, by our DFT code, 4.5 eV apart. Aligned by the mean electrostatic potential, HSE06's valence-band top lies 0.73 eV below r²SCAN's, and its conduction-band bottom 0.54 eV above r²SCAN's, whose gap is 3.22 eV with the supercell's settings. Unless it is said below, a deep level stays put while those edges move, so its depth changes by that edge's shift.", "The defect's levels aren't settled, since at a charge of −1 a run didn't finish or didn't settle.", "The study goes on without counting those runs of the defect, so none of the numbers below is settled. That leaves no calculated state at a charge of −1, though one there may be stable. It may lie far lower, so any formation energy below may be far too high, and any charge beyond those that were calculated is a guess. As the Fermi level rises through the gap, the defect's charge goes from +1 to 0. (+1/0) lies 3.57 eV above the valence-band top and 0.92 eV below the conduction-band bottom. A missing state could only deepen the donor level.", "At a charge of +1, it has 5 O at 1.86 to 1.99 Å, where Y had 8 O at 2.18 to 2.48 Å (of which 3 O are now 3.14 to 3.42 Å away), and lies 0.7 Å off the site. At a charge of 0, with one unpaired electron and 89% of the atoms' spin on one Ti, it has 5 O at 1.94 to 2.14 Å, where Y had 8 O at 2.18 to 2.48 Å (of which 3 O are now 3.02 to 3.28 Å away), and lies 0.6 Å off the site.", "Formation energy, not settled: 0.13 eV with the Fermi level in mid-gap (−2.12 eV at the valence-band top and 1.45 eV at the conduction-band bottom), under the conditions of growth that favour the defect most, with chemical potentials, counted from the elements at 0 K, of −4.41 eV for Ti and −5.94 eV for Y, in equilibrium with elemental Ge, solid Y₂Ge₂O₇ from the Materials Project, solid Y₂Ti₂O₇ (structure by analogy) and solid TiO₂ from the Materials Project. Under the conditions that favour it least, it costs 1.42 eV more. Where the energy is below zero, the defect would form until it had moved the Fermi level. These energies put the crystal 6 meV per atom above its competing phases of other formulas, which is within the functional's error, so it is taken as level with them, which narrows the chemical potentials' range or fixes them.", "At a charge of 0 the defect can capture a hole from the valence-band top, which frees 3.57 eV. Its luminescence isn't settled, since its levels aren't, so these numbers are only for information. The atoms then move, by 1.7 amu^½ Å in mass-weighted distance, and give 1.05 eV to phonons, so the emission peaks at 2.52 eV. Of that relaxation, 0.35 eV is the correction for the cell's size, mostly for the ions' polarisation beyond it. The motion and its forces are only those within the cell. By the forces that set off that motion, the phonons' mean energy is 70 meV, and so the Huang–Rhys factor is 15. That makes the band 0.64 eV wide at half its height in the cold, and 0.68 eV at 300 K. The two states' parabolas cross 1.5 eV up, which is the classical barrier to capture without light. Any error in HSE06's gap passes into these energies.", "At a charge of −1 at least one starting structure didn't settle, or rearranged the whole cell, and is left out. Where Ti has a partly filled d or f shell, its levels are less sure, since r²SCAN misplaces such a shell. At a charge of −1 the extra electrons spread widely from each of the search's usual starting structures that settled in PBEsol, whose conduction band lies too low. So four distorted starting structures were relaxed again at a k-point where that band lies 0.09 eV higher. None gave a settled structure with those electrons localised in the gap. A DX centre isn't ruled out."], "on_the_method": {"known_error": "This sort of defect wasn't checked systematically, but donors' levels deeper than 0.1 eV were 0.4 eV from measured ones on average, and anion vacancies' 0.6 eV; formation energies were 0.5 eV off for Schottky and Frenkel pairs, nearly all in halides, and a like calculation of neutral oxygen vacancies was 0.8 eV off."}}, "run_times": {"this_property": ["Our DFT code, r²SCAN single point (22 atoms, 50 k-points): 5 s on 4 vCPUs (AMD EPYC).", "Our DFT code, HSE06 single point with band energies (22 atoms, 3×3×3 k-mesh, bands at 2 k-points): 47 s on 16 vCPUs (AMD EPYC).", "Our DFT code, r²SCAN single point with band energies (22 atoms, 4×4×4 k-mesh, bands at 4 k-points): 7 s on 4 vCPUs (AMD EPYC).", "Our DFT code, r²SCAN DFPT Γ-point phonons, permittivity and Born charges with their ground state (22 atoms, 50 k-points, further k-points of its own for the field's response): 40 s on 16 vCPUs (AMD EPYC).", "pydefect, finite-size charge corrections, 11 runs: 2 to 3 s each on 4 vCPUs, summing to 27 s.", "Its runs, timed or not, include those on the perfect crystal, and any on an element, but not those behind its hull of competing phases."]}}